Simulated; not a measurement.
{"formula": "Zn17Al2", "space_group": "R-3m", "property": "relaxed structure and formation energy", "method": {"name": "r²SCAN", "program": "dft", "known_error": "On alloys and other crystals with few anions or none in our tests, it missed measured formation enthalpies by 0.05 eV per atom and volumes by 1.5% on average. Its competing phases and elements may have used any of our builds. Put on one zero, their energies agreed within 0.13 meV per atom in nine of ten, but about one magnetic run in fifty ended in another state."}, "notes": ["A learned potential took the relaxation's first steps, and DFT finished it. No distortion of lower symmetry was looked for, except any that an order of spins or orbitals brings, so the crystal may be unstable against one.", "The hull is built from a list of measured and predicted phases of these elements, in the same method. Most of those were relaxed by a learned potential and then loosely by DFT, which in a few left the potential's cell as it was.", "The states at the Fermi level are averaged over about 0.1 eV.", "A label such as Zn1 counts that element's sites, in the structure's order.", "The formation energy is relative to hcp Zn and fcc Al.", "Our list of phases has no other structure of this formula, so none was compared."], "structure": {"cell": {"a": 8.632, "c": 13.685}, "sites": [["Zn", "6c", 0, 0, 0.0878], ["Zn", "9d", 0.5, 0, 0.5], ["Zn", "18f", 0.3405, 0, 0], ["Zn", "18h", 0.1642, 0.8358, 0.5033], ["Al", "6c", 0, 0, 0.2803]], "relaxed_in": "r²SCAN", "before_relaxation": {"source": "a calculated one from the Alexandria database", "space_group": "R-3m", "cell": {"a": 8.844, "c": 13.746}, "sites": [["Zn", "6c", 0, 0, 0.0915], ["Zn", "9d", 0.5, 0, 0.5], ["Zn", "18f", 0.338, 0, 0], ["Zn", "18h", 0.164, 0.836, 0.5023], ["Al", "6c", 0, 0, 0.2919]]}}, "values": {"formation_energy_eV_per_atom": 0.113, "energy_above_hull_meV_per_atom": 113, "cohesive_energy_eV_per_atom": 1.58, "band_gap_eV": 0.0, "states_at_fermi_level_per_eV_per_atom": 0.32, "unenhanced_sommerfeld_coefficient_mJ_per_K2_per_mol_of_atoms": 0.75, "density_g_per_cm3": 6.58, "volume_Å3_per_atom": 15.49, "magnetic_order": "none", "dimensions_of_bonding": 3, "is_polar": false, "nearest_neighbours_Å": {"Zn–Zn": 2.4, "Zn–Al": 2.63}, "neighbours": {"Zn1": "13 Zn (1 at 2.40, 6 at 2.72 to 2.73 and 6 at 3.18 Å) and 1 Al at 2.63 Å", "Zn2": "10 Zn (4 at 2.51, 4 at 2.71 and 2 at 2.72 Å) and 2 Al at 2.94 Å [icosahedron]", "Zn3": "11 Zn at 2.68 to 3.18 Å and 2 Al at 2.94 Å", "Zn4": "9 Zn at 2.46 to 2.73 Å and 1 Al at 2.99 Å", "Al": "13 Zn (1 at 2.63, 9 at 2.94 and 3 at 2.99 Å)"}, "lowest_mixture_of_other_formulas": [{"formula": "Zn", "share_of_atoms": 0.895}, {"formula": "Al", "share_of_atoms": 0.105}], "energy_above_that_mixture_meV_per_atom": 113}, "notes_on_the_results": {"notes": ["No lower state came from starting with parallel spins."]}, "run_times": {"relaxation_and_ground_state": ["The learned potential PET-MAD, first guess at the structure, which DFT may not use (19 atoms): 12 s on 4 vCPUs (Intel Xeon).", "r²SCAN single point, 2 runs (19 atoms): 13 s (112 k-points, light settings) and 23 s (50 k-points, spin-polarised) on 4 vCPUs (Intel Xeon).", "r²SCAN single point, 3 runs (19 atoms): from 10 s (112 k-points, spin-polarised, light settings) to 14 s (400 k-points) on 16 vCPUs (Intel Xeon), summing to 34 s.", "r²SCAN relaxation (19 atoms, 175 k-points, 6 steps): 15 s on 16 vCPUs (Intel Xeon).", "r²SCAN single point with band energies (19 atoms, 175 k-points, bands at 95 k-points): 14 s on 16 vCPUs (Intel Xeon).", "Together these used 20 vCPU-minutes."]}}